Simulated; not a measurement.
{"formula": "PbYCuSe3", "space_group": "Cmcm", "property": "spin–orbit splittings at the band edges", "method": {"name": "r²SCAN with spin–orbit coupling", "program": "dft", "known_error": "In our tests on 11 semiconductors with no atom heavier than tellurium, r²SCAN's split-off energies were typically 5% under the measured ones (in Carrier and Wei, arXiv:cond-mat/0403409), while its gaps are usually too narrow, and its spin splittings have had only one test against measurement (Sakano et al., arXiv:1205.3005)."}, "notes": ["The bands, and so the gap, were made self-consistent with spin–orbit coupling, with no atom moved.", "The crystal has an inversion, which with time reversal keeps every level twofold, so no band's spins are split.", "Coordinates of k are in the reciprocal axes of the conventional cell.", "The remaining notes are on the crystal's structure and ground state.", "r²SCAN puts Cu's and Ag's filled d levels too high, so such a compound's gap is typically 0.6 to 1.1 eV too narrow, and can close.", "With spin–orbit coupling a gap in r²SCAN is usually too narrow, so it needn't be nearer the real one than the gap without."], "structure": {"cell": {"a": 4.054, "b": 13.547, "c": 10.615}, "sites": [["Pb", "4c", 0, 0.2425, 0.25], ["Y", "4a", 0, 0, 0], ["Cu", "4c", 0, 0.5301, 0.25], ["Se", "4c", 0, 0.9211, 0.25], ["Se", "8f", 0, 0.3603, 0.5674]], "relaxed_in": "r²SCAN", "starting_structure": "a calculated one, made by putting other elements into a structure from the Materials Project or the Crystallography Open Database and relaxing it with the learned potential PET-OMat"}, "values": {"r²SCAN_gap_without_the_coupling_eV": 1.46, "r²SCAN_gap_with_the_coupling_eV": 1.11, "valence_top_at": "zone-boundary point k = (0, 1, 0)", "conduction_bottom_at": "zone-boundary point k = (0.5, 0.5, 0)", "valence_spin_splitting_meV": 0, "valence_spin_splitting_coefficient_α_eV_Å": 0, "conduction_spin_splitting_meV": 0, "conduction_spin_splitting_coefficient_α_eV_Å": 0}, "ground_state": {"method": "r²SCAN", "program": "dft", "energy_above_hull_meV_per_atom": 0, "magnetic_order": "none"}, "notes_on_the_results": {"notes": ["Without the coupling, neither edge is a threefold level that lies clear of the other bands, so no split-off energy is given."]}, "run_times": {"this_property": ["r²SCAN+SOC single point with band energies (12 atoms, 48 k-points, with a search for the band edges over many further k-points): 15 s on 16 vCPUs (AMD EPYC)."]}}